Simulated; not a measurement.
{"formula": "AgAsSeO6", "space_group": "P312", "property": "band gap under pressure", "method": {"name": "r²SCAN, from cells of slightly less and more volume with the shape and atoms relaxed, at 0 K", "program": "dft", "known_error": "In our tests of r²SCAN on nine mostly stiff crystals without moments, the gap's dE/d ln V was on average 1.0 eV from the measured one and its dE/dP 7 meV per GPa, though a soft crystal's error per GPa can be many times that."}, "notes": ["The remaining notes are on the crystal's structure and ground state.", "r²SCAN puts Cu's and Ag's filled d levels too high, so such a compound's gap is typically 0.8 to 1.5 eV too narrow, and can close."], "values": {"gap_slope_with_pressure_meV_per_GPa": -56.6, "gap_slope_with_log_volume_eV": 4.52, "least_direct_gap_slope_with_log_volume_eV": 3.55, "hydrostatic_bulk_modulus_GPa": 79.8}, "structure": {"cell": {"a": 4.823, "c": 5.36}, "sites": [["Ag", "1a", 0, 0, 0], ["As", "1d", "1/3", "2/3", 0.5], ["Se", "1f", "2/3", "1/3", 0.5], ["O", "6l", 0.38, 0.0044, 0.3081]], "relaxed_in": "r²SCAN", "starting_structure": "a calculated one from the Alexandria database"}, "ground_state": {"method": "r²SCAN", "program": "dft", "energy_above_hull_meV_per_atom": 42, "band_gap_eV": 0.76, "magnetic_order": "none"}, "notes_on_the_results": {"notes": ["With 2% less and more volume (steps of 0.02 in ln V), and the shape and atoms relaxed, the pressure changes by +1.70 and −1.49 GPa, which is a bulk modulus of 79.8 GPa. Each 1% of volume changes a by 0.10% and c by 0.80%.", "The r²SCAN gap changes by −88 meV when squeezed and by +92 meV when stretched, so dE/d ln V is 4.52 eV and dE/dP is −56.6 meV per GPa.", "The least direct gap changes by −69 meV when squeezed and by +73 meV when stretched, so its dE/d ln V is 3.55 eV and its dE/dP is −44.5 meV per GPa."]}, "run_times": {"this_property": ["r²SCAN relaxation in a fixed cell, 5 runs (9 atoms, 448 k-points): from 6 s (1 step) to 12 s (4 steps) on 16 vCPUs (AMD EPYC), summing to 45 s.", "r²SCAN single point with band energies, 3 runs (9 atoms, 294 k-points, bands at 35 k-points): 11 to 13 s each on 4 vCPUs (AMD EPYC), summing to 37 s.", "Together these used 14 vCPU-minutes."]}}